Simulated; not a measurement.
{"formula": "YMg7", "space_group": "P-6m2", "property": "electric field gradients and quadrupole couplings", "method": {"name": "r²SCAN", "program": "dft", "known_error": "In our tests on 74 crystals, 83 quadrupole couplings of various elements lay typically 10% from the measured ones, and within 25% four times in five, though small ones can be far off."}, "notes": ["The gradients are for atoms at rest. Vzz is the tensor's principal value of largest size. A coupling is the size of eQVzz/h, for the isotope's tabulated quadrupole moment Q (Stone, IAEA, INDC(NDS)-0833, 2021). A site's number counts its element's sites in the structure's order."], "caution": "Some of these results are doubtful; see the notes after them.", "structure": {"cell": {"a": 6.604, "c": 5.146}, "sites": [["Y", "1a", 0, 0, 0], ["Mg", "1d", "1/3", "2/3", 0.5], ["Mg", "3j", 0.5038, 0.4962, 0], ["Mg", "3k", 0.8297, 0.1703, 0.5]], "relaxed_in": "r²SCAN", "starting_structure": "a calculated one from the Materials Project"}, "values": {"sites": {"Y": {"Vzz_1e21_V_per_m2": 4.48, "asymmetry": 0.0}, "Mg1": {"Vzz_1e21_V_per_m2": -0.25, "asymmetry": 0.0, "Vzz_axis": "along c", "isotope": "25Mg", "quadrupole_coupling_size_MHz": 1.2, "highest_NQR_line_MHz": 0.36}, "Mg2": {"Vzz_1e21_V_per_m2": -1.2, "asymmetry": 0.45, "Vzz_axis": "at right angles to c (towards a neighbouring Y)", "isotope": "25Mg", "quadrupole_coupling_size_MHz": 5.75, "highest_NQR_line_MHz": 1.66}, "Mg3": {"Vzz_1e21_V_per_m2": -0.55, "asymmetry": 0.59, "Vzz_axis": "along c", "isotope": "25Mg", "quadrupole_coupling_size_MHz": 2.63, "highest_NQR_line_MHz": 0.746}}}, "ground_state": {"method": "r²SCAN", "program": "dft", "energy_above_hull_meV_per_atom": 53, "magnetic_order": "none"}, "notes_on_the_results": {"notes": ["At Y, a coarser mesh of k-points may change the gradient by up to a quarter, or by 0.04 × 10²¹ V/m² where it is small.", "The remaining notes are on the crystal's structure and ground state.", "Another structure of this formula, one from Alexandria in space group I4/mmm, lies 42 meV per atom below the crystal."]}, "run_times": {"this_property": ["r²SCAN single point with electric field gradients (8 atoms, 2,352 k-points): 6 s on 16 vCPUs (AMD EPYC).", "r²SCAN single point with electric field gradients (8 atoms, 1,300 k-points): 33 s on 4 vCPUs (Intel Xeon).", "Together these used 3.8 vCPU-minutes."]}}